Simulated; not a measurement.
{"formula": "Fe2CrSe4", "space_group": "P-1", "property": "orbital make-up of the electronic states", "method": {"name": "r²SCAN, with Löwdin's projections of the states", "program": "our DFT code", "known_error": "In our tests on 61 crystals, our DFT code and VASP agreed within 0.05 eV on a centre and 1 point on a share nine times in ten, but another choice of orbitals often changes a share by 10 to 60% of itself, and typically moves a centre by 0.1 eV, or by 0.3 for an early metal's d and 0.7 for a metal's p."}, "notes": ["Our DFT code projects the states on free atoms' orbitals, made orthogonal by Löwdin's method, and our own script averages over energy, so counts and shares are approximate.", "A shell's centre is the mean energy of the middle 80% of its filled states, over all its element's atoms, and its marks are the means around their 10% and 90% points. Its count includes its share of the bonds, so a formally empty shell has one too.", "Energies are from the valence-band top, and states are counted down to −12 eV, or −17 for Cr 3d and Se 4p. A shell may have gaps between its marks, so its centre is a mean and needn't be a level. Weight in a distant band can pull a mark far out, and the centre too.", "The shares of the highest filled and the lowest empty state are means over any states that are degenerate with them. Those within 0.3 eV can differ, since a flatter band nearby can outweigh that state.", "The rest of the states lies in shells that aren't named, such as most elements' outer s, or in no orbital, as between the atoms. Most metals' empty p shells aren't projected on, so their neighbours' counts and shares take in part of that weight.", "These states are calculated without spin–orbit coupling, which would split Se 4p.", "The remaining notes are on the crystal's structure and ground state.", "r²SCAN's large moments can open a gap in a chalcogenide or pnictide of Fe, Co or Ni that is really a metal, as FeSe is, though a real gap may also be over twice as wide.", "r²SCAN can choose the wrong magnetic order, or give one to a crystal that really has none."], "structure": {"cell": {"a": 3.724, "b": 6.323, "c": 6.627, "alpha": 65.07, "beta": 77.1, "gamma": 86.34}, "sites": [["Fe", "2i", 0.3548, 0.3287, 0.4554], ["Cr", "1a", 0, 0, 0], ["Se", "2i", 0.0893, 0.4414, 0.7766], ["Se", "2i", 0.396, 0.0356, 0.2576]], "relaxed_in": "r²SCAN", "starting_structure": "a calculated one from the Alexandria database"}, "values": {"filled_shells": {"Fe 3d": {"electrons_per_atom": 6.3, "centre_eV": -3.87, "lower_mark_eV": -5.4, "upper_mark_eV": -1.1}, "Cr 3d": {"electrons_per_atom": 4.7, "centre_eV": -2.54, "lower_mark_eV": -5.1, "upper_mark_eV": -1.2}, "Se 4p": {"electrons_per_atom": 4.7, "centre_eV": -3.39, "lower_mark_eV": -5.7, "upper_mark_eV": -1.1}}, "shares_within_0.3_eV_of_the_valence_band_top_percent": {"Se 4p": 62, "Fe 3d": 29, "Cr 3d": 5, "the rest": 4}, "shares_within_0.3_eV_of_the_conduction_band_bottom_percent": {"Fe 3d": 66, "Se 4p": 14, "Cr 3d": 14, "the rest": 6}, "shares_of_the_highest_filled_state_percent": {"Se 4p": 70, "Fe 3d": 26, "the rest": 4}, "shares_of_the_lowest_empty_state_percent": {"Fe 3d": 71, "Cr 3d": 16, "Se 4p": 5, "the rest": 7}}, "ground_state": {"method": "r²SCAN", "program": "our DFT code", "energy_above_hull_meV_per_atom": 90, "magnetic_order": "antiferromagnetic"}, "notes_on_the_results": {"notes": ["The remaining notes are on the crystal's structure and ground state.", "The crystal's relaxation began in space group C2/m with 7 atoms in the primitive cell, and didn't keep that symmetry.", "Another structure of this formula, one from the Materials Project in space group Cm, lies 19 meV per atom below the crystal."]}, "run_times": {"this_property": ["Our DFT code, r²SCAN single point with density of states (14 atoms, 150 k-points, 810-point k-mesh for the density of states, spin-polarised): 2.6 min on 16 vCPUs (Intel Xeon)."]}}